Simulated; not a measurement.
{"formula": "MnPtCl6", "space_group": "C2", "property": "refractive index and optical absorption", "method": {"name": "r²SCAN+U+rVV10 by independent particles, moved to HSE06's gap, without excitons, local fields, phonons or spin–orbit coupling", "program": "dft", "known_error": "We have no test on magnets, and in our tests on 54 other crystals with direct gaps over 1.2 eV, it missed the refractive index measured below the gap by 3% on average."}, "notes": ["In a magnet one shift for all transitions is crude, and those within an ion's own shell, which colour many such crystals, are missing. Local fields would lower the index and the absorption most for light polarised perpendicular to its layers. In our tests on four layered semiconductors, that index less the one within the layers was 0.2 to 0.6 too high, so a large birefringence may be half the real one, and a small one many times too small or of the wrong sign. If p, d or f levels of Pt form a band edge, spin–orbit coupling mixes them, which can brighten a weak or forbidden transition, though not one that parity forbids.", "The onsets share the error of HSE06's gap. In our tests on 44 magnetic insulators of 3d metals, HSE06 missed the measured gap, mostly an edge of absorption, by 0.7 eV on average, and was usually too wide.", "Coordinates of k are in the reciprocal axes of the conventional cell.", "The remaining notes are on the crystal's structure and ground state.", "In our tests on five chlorides and bromides, the gap in r²SCAN with a U was up to 1.5 eV too narrow.", "r²SCAN+U+rVV10 can choose the wrong magnetic order, or give one to a crystal that really has none."], "caution": "The crystal's structure or ground state is in some doubt; see the notes after the results.", "structure": {"cell": {"a": 6.214, "b": 10.696, "c": 6.085, "beta": 109.38}, "sites": [["Mn", "2a", 0, 0, 0], ["Pt", "2a", 0, 0.6664, 0], ["Cl", "4c", 0.2246, 0.821, 0.2392], ["Cl", "4c", 0.2321, 0.5136, 0.2372], ["Cl", "4c", 0.232, 0.6648, 0.7674]], "relaxed_in": "r²SCAN+U+rVV10 (U = 1.7 eV on Mn)", "starting_structure": "a guess, made by putting other elements into another crystal's structure, and relaxing or resizing it with learned potentials"}, "values": {"refractive_index_at_long_wavelengths": 2.07, "electronic_permittivity": 4.29, "refractive_index_at_589_nm": 2.18, "refractive_index_at_589_nm_by_polarisation": {"at 35° from c": 2.14, "at 15° from a": 2.2, "along b": 2.2}, "birefringence_at_long_wavelengths": 0.049, "birefringence_at_589_nm": 0.061, "abbe_number": null, "onset_of_direct_absorption_at_1_per_μm_eV": 2.84, "onset_above_band_gap_eV": 0.32, "onset_of_direct_absorption_at_10_per_μm_eV": 3.06, "direct_absorption_at_589_nm_per_μm": 0, "efficiency_of_an_ideal_solar_cell_0.5_μm_thick_by_direct_absorption_percent": 5.3}, "ground_state": {"method": "r²SCAN+U+rVV10", "program": "dft", "energy_above_hull_meV_per_atom": 0, "magnetic_order": "ferromagnetic", "kind_of_order_is_decided_in_this_method": false}, "notes_on_the_results": {"notes": ["Every transition is moved up by 1.00 eV, which makes the least direct gap 2.74 eV, as in HSE06. The band gap in HSE06 is 2.52 eV, and without phonons nothing is absorbed between the two.", "The transition across r²SCAN+U+rVV10's least direct gap, at a point near k = (0.44, 0.01, −0.45), is weak: its Kane energy 2|p|²/m is 0.01 eV, as a mean over polarisations. The first transition at that point whose mean Kane energy is 1 eV or more lies 2.12 eV higher.", "The polarisations' onsets lie close together: their spread, from where one reaches 1 per μm to where all do, is 0.04 eV.", "Up to 10 eV, the mean ε₂, smoothed by 0.1 eV, has 5 peaks, of which the lowest in energy and the most prominent are 0.92 at 3.1 eV, 2.8 at 4.2 eV, 5.8 at 4.9 eV and 5.1 at 6.5 eV.", "The mean index rises by 0.1063 from 656 to 486 nm, for an Abbe number of 11.1, which doesn't count, since the crystal absorbs at or near those wavelengths.", "Sunlight (AM1.5G) offers 6.0 mA/cm² above the band gap of 2.52 eV, of which a film 500 nm thick on a mirror, with no reflection at its front, absorbs 2.6 by direct transitions. With only the radiative loss of a perfect absorber with that gap, a film's efficiency would be 5.3%.", "The remaining notes are on the crystal's structure and ground state.", "The magnetic order is undecided, since the lowest states are too close to rank with confidence.", "The gap depends on the order: in r²SCAN+U+rVV10 and on the same k-points, another state, with opposed spins and no net moment, has a gap that is 0.14 eV wider."]}, "run_times": {"this_property": ["HSE06 single point with band energies (8 atoms, 36 k-points, bands at 7 k-points, spin-polarised): 30 s on 16 vCPUs (Intel Xeon).", "r²SCAN+U+rVV10 single point with independent-particle optics (8 atoms, 6×6×6 k-mesh, 86 bands, k·p interpolation between the k-points, spin-polarised): 2.4 min on 16 vCPUs (Intel Xeon).", "r²SCAN+U+rVV10 single point with independent-particle optics (8 atoms, 6×6×6 k-mesh, 1 k-point for the optics, 25 empty bands, spin-polarised): 1.9 min on 16 vCPUs (Intel Xeon).", "Together these used 77 vCPU-minutes."]}}